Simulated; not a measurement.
{"formula": "C12H24Br2CaN6O7", "space_group": "C2", "property": "Pockels effect", "method": {"name": "r²SCAN perturbation theory for χ⁽²⁾, the Raman tensors and the Born charges, and r²SCAN+rVV10 finite displacements for the vibrations at Γ, in a clamped cell at 0 K and at low optical frequency", "program": "The DFT code, with our own scripts for combining those by Veithen, Gonze and Ghosez's formula", "known_error": "The error of these figures isn't known, since our tests against measurement counted no such run."}, "notes": ["The groups that contain hydrogen are held in one orientation here. In a real crystal such groups often turn or are disordered, which can average their share of the effect away.", "The remaining notes are on the crystal's structure and ground state.", "The gap in r²SCAN+rVV10 is typically 20 to 30% too narrow, by our tests."], "structure": {"cell": {"a": 20.806, "b": 5.025, "c": 10.994, "beta": 116.54}, "sites": [["Ca", "2a", 0, 0.0146, 0], ["C", "4c", 0.0744, 0.5194, 0.9181], ["C", "4c", 0.099, 0.39, 0.8201], ["C", "4c", 0.1791, 0.325, 0.8983], ["C", "4c", 0.2107, 0.2025, 0.8143], ["C", "4c", 0.2244, 0.9172, 0.6811], ["C", "4c", 0.2305, 0.7824, 0.2018], ["O", "2b", 0, 0.9662, 0.5], ["O", "4c", 0.0603, 0.7636, 0.9036], ["O", "4c", 0.0727, 0.3703, 0.008], ["O", "4c", 0.0903, 0.9436, 0.226], ["N", "4c", 0.0858, 0.5706, 0.7049], ["N", "4c", 0.1832, 0.9729, 0.7408], ["N", "4c", 0.2229, 0.5986, 0.2864], ["H", "4c", 0.0331, 0.0832, 0.4856], ["H", "4c", 0.0341, 0.6406, 0.6613], ["H", "4c", 0.0685, 0.2072, 0.7794], ["H", "4c", 0.0791, 0.7987, 0.2724], ["H", "4c", 0.0991, 0.0962, 0.2868], ["H", "4c", 0.0934, 0.4761, 0.6292], ["H", "4c", 0.1207, 0.7386, 0.7316], ["H", "4c", 0.1839, 0.1915, 0.9805], ["H", "4c", 0.1832, 0.5956, 0.316], ["H", "4c", 0.1934, 0.9454, 0.1607], ["H", "4c", 0.2083, 0.5067, 0.9456], ["H", "4c", 0.2173, 0.7507, 0.6142], ["Br", "4c", 0.0981, 0.4331, 0.4187]], "relaxed_in": "r²SCAN+rVV10", "starting_structure": "a measured one from the Crystallography Open Database"}, "values": {"largest_r_pm_per_V": null, "largest_n3r_pm_per_V": null, "largest_n3r_over_the_permittivity_along_the_field_pm_per_V": null}, "ground_state": {"method": "r²SCAN+rVV10", "program": "dft", "energy_above_hull_meV_per_atom": 126, "magnetic_order": "none"}, "notes_on_the_results": {"notes": ["This run failed a check, so its figures are only in these notes, as calculated, and aren't given as values. A polar vibration, at 26 cm⁻¹, is too near zero to tell whether the crystal would distort, since for such a vibration a real frequency under 42 cm⁻¹ can't be told from an imaginary one. That vibration's kinetic energy is 41% O, 23% C, 16% Br and 10% N. The polar vibrations' springs are so weak, above all that of the one at 62 cm⁻¹, that an error of 0.06 eV/Å² in the force constants could change the result by more than a quarter. That vibration's kinetic energy is 51% Br, 19% N and 18% C. The polar vibrations' springs are so weak, above all that of the one at 26 cm⁻¹, that an error of 0.06 eV/Å² in the force constants could change the result by more than a quarter.", "The electrons' response keeps r²SCAN's own gap, which is about 5.0 eV on its k-mesh, though a mesh can miss the band edges. The cell is clamped, as above its acoustic resonances, so the part that a piezoelectric strain adds is left out.", "r in pm/V, with its electrons' and its ions' parts in brackets, and x along a, y along b and z normal to both: r₂₂ = −1.74 (−0.33, −1.41), r₆₃ = −1.24 (−0.01, −1.23), r₁₂ = +1.20 (+0.23, +0.97), r₅₂ = +0.99 (0.00, +0.99), r₃₂ = +0.66 (+0.06, +0.61), r₄₁ = +0.52 (0.00, +0.52), and the other independent entries are smaller.", "The largest coefficient for any polarisation of the light and direction of the field is 1.96 pm/V, for light polarised at θ = 53° from z and φ = 0° from x, and a field along b. The clamped permittivity along that field is 5.40.", "Of that coefficient, taken as positive, the electrons give +0.17 pm/V and the ions +1.79. The ions' largest parts come from the vibrations at 62 cm⁻¹ (+1.00 pm/V, with its kinetic energy 51% on Br, 19% on N and 18% on C) and 133 cm⁻¹ (+0.37 pm/V, with 43% on O, 20% on C, 20% on N and 12% on H). An assumed error of 0.06 eV/Å² in the force constants could change the largest r by about 0.67 pm/V.", "The electrons' refractive index n at low frequency is 1.542 for light polarised at θ = 32° from z and φ = 0° from x; 1.629 along b; 1.655 at θ = 58° from z and φ = 180° from x (x lies along a, and z is normal to a and b). A field E changes the refractive index n by −n³rE/2.", "The product n³r reaches 7.51 pm/V, for light polarised along b and a field along b. There n is 1.629 and r is 1.74 pm/V, of which the electrons give +0.33 pm/V and the ions +1.41. The ions' largest part comes from the vibration at 127 cm⁻¹ (+0.57 pm/V, with its kinetic energy 33% on O, 26% on Ca, 21% on C and 15% on N). An assumed error of 0.06 eV/Å² in the force constants could change the r in the largest n³r by about 0.43 pm/V.", "The ratio of n³r to the clamped permittivity along the field reaches 1.39 pm/V, for about the same light and field as n³r. That permittivity is 5.40."]}, "run_times": {"this_property": ["r²SCAN DFPT Raman tensors and χ⁽²⁾ with their ground state (52 atoms, 18 k-points, 32-point k-mesh for the density and further k-points of its own for the field's response): 3.3 min on 16 vCPUs (Intel Xeon).", "r²SCAN+rVV10 finite-difference Γ-point phonons with their ground state (52 atoms, 20 k-points): 18 min on 16 vCPUs (Intel Xeon).", "r²SCAN DFPT permittivity and Born charges with their ground state (52 atoms, 20 k-points, further k-points of its own for the field's response): 57 s on 16 vCPUs (Intel Xeon).", "Together these used 5.9 vCPU-hours."]}}